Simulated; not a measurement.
{"formula": "Hf8C4N", "space_group": "R-3m", "property": "relaxed structure and formation energy", "method": {"name": "r²SCAN", "program": "dft", "known_error": "On alloys and other crystals with few anions or none in our tests, it missed measured formation enthalpies by 0.05 eV per atom and volumes by 1.5% on average. Its competing phases and elements may have used any of our builds. Put on one zero, their energies agreed within 0.13 meV per atom in nine of ten, but about one magnetic run in fifty ended in another state."}, "notes": ["A learned potential took the relaxation's first steps, and DFT finished it. No distortion of lower symmetry was looked for, except any that an order of spins or orbitals brings, so the crystal may be unstable against one.", "The values with spin–orbit coupling rest on a further run, with no atom moved. All the others leave it out.", "The hull is built from a list of measured and predicted phases of these elements, in the same method. Most of those were relaxed by a learned potential and then loosely by DFT, which in a few left the potential's cell as it was.", "In our tests the cohesive energies of 22 transition metals missed by 0.4 eV per atom on average, and a compound carries its elements' errors in proportion.", "The states at the Fermi level are averaged over about 0.1 eV.", "A label such as Hf1 counts that element's sites, in the structure's order.", "The formation energy is relative to hcp Hf, graphite and N₂ molecules.", "Our list of phases has no other structure of this formula, so none was compared."], "structure": {"cell": {"a": 6.535, "c": 15.81}, "sites": [["Hf", "6c", 0, 0, 0.2549], ["Hf", "18h", 0.163, 0.837, 0.5866], ["C", "3a", 0, 0, 0], ["C", "9e", 0.5, 0, 0], ["N", "3b", 0, 0, 0.5]], "relaxed_in": "r²SCAN", "before_relaxation": {"source": "a calculated one from the Alexandria database", "space_group": "R-3m", "cell": {"a": 6.549, "c": 15.858}, "sites": [["Hf", "6c", 0, 0, 0.2543], ["Hf", "18h", 0.1629, 0.8371, 0.5867], ["C", "3a", 0, 0, 0], ["C", "9e", 0.5, 0, 0], ["N", "3b", 0, 0, 0.5]]}}, "values": {"formation_energy_eV_per_atom": -1.021, "energy_above_hull_meV_per_atom": 10, "cohesive_energy_eV_per_atom": 7.65, "band_gap_eV": 0.0, "states_at_fermi_level_per_eV_per_atom": 0.34, "unenhanced_sommerfeld_coefficient_mJ_per_K2_per_mol_of_atoms": 0.81, "density_g_per_cm3": 12.69, "volume_Å3_per_atom": 14.99, "magnetic_order": "none", "formation_energy_with_spin_orbit_eV_per_atom": -1.022, "band_gap_with_spin_orbit_eV": 0.0, "states_at_fermi_level_with_spin_orbit_per_eV_per_atom": 0.35, "dimensions_of_bonding": 3, "is_polar": false, "nearest_neighbours_Å": {"Hf–C": 2.26, "Hf–N": 2.3}, "neighbours": {"Hf1": "3 C at 2.26 Å and 12 Hf (3 at 3.11, 6 at 3.27 and 3 at 3.37 Å)", "Hf2": "3 C (2 at 2.26 and 1 at 2.31 Å), 1 N at 2.30 Å and 12 Hf at 3.11 to 3.37 Å", "C1": "6 Hf at 2.31 Å", "C2": "6 Hf at 2.26 Å", "N": "6 Hf at 2.30 Å"}, "lowest_mixture_of_other_formulas": [{"formula": "Hf3C2", "space_group": "Fddd", "share_of_atoms": 0.641, "formation_energy_eV_per_atom": -0.929, "structure_is_from": "Alexandria"}, {"formula": "Hf3N", "space_group": "P6_322", "share_of_atoms": 0.205, "formation_energy_eV_per_atom": -1.051, "structure_is_from": "Alexandria"}, {"formula": "Hf3C2N", "space_group": "Immm", "share_of_atoms": 0.154, "formation_energy_eV_per_atom": -1.428, "structure_is_from": "Alexandria"}], "energy_above_that_mixture_meV_per_atom": 10}, "notes_on_the_results": {"notes": ["Through its 3 C, Hf1 shares edges with 3 Hf, and corners with 9 Hf (Hf–C–Hf 93 to 180°). Through its 3 C and 1 N, Hf2 shares edges with 5 Hf, and corners with 10 Hf (Hf–C/N–Hf 92 to 180°).", "The relaxed crystal is itself among the listed phases, one from Alexandria.", "No lower state came from starting with parallel spins."]}, "run_times": {"relaxation_and_ground_state": ["The learned potential PET-MAD, first guess at the structure, which DFT may not use (13 atoms): 12 s on 4 vCPUs (AMD EPYC).", "r²SCAN single point, 5 runs (13 atoms): from 17 s (6×6×6 k-mesh, light settings) to 33 s (6×6×6 k-mesh, spin-polarised, light settings) on 4 vCPUs (AMD EPYC), summing to 2.2 min.", "r²SCAN relaxation (13 atoms, 6×6×6 k-mesh, 4 steps): 12 s on 16 vCPUs (AMD EPYC).", "r²SCAN single point with band energies (13 atoms, 6×6×6 k-mesh, bands at 116 k-points): 15 s on 16 vCPUs (AMD EPYC).", "r²SCAN single point with density of states (13 atoms, 98 k-points, 784-point k-mesh for the density of states): 9 s on 16 vCPUs (AMD EPYC).", "r²SCAN+SOC single point with density of states (13 atoms, 98 k-points, 784-point k-mesh for the density of states): 29 s on 16 vCPUs (AMD EPYC).", "Together these used 27 vCPU-minutes."]}}